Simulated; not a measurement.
{"formula": "V10Si6B", "space_group": "P-31m", "property": "Bader charges", "method": {"name": "r²SCAN, with Bader's analysis of the density", "program": "our DFT code", "known_error": "In our tests on over 100 crystals, our DFT code's and VASP's mean charges of an element differed by 0.01 e in the median, and by about 0.3 e at most, in perchlorates, where our DFT code's match a calculation with all the electrons."}, "notes": ["Sites are numbered by element in the order of the structure's list, and are given only where an element's atoms differ by 0.05 e or more.", "A Bader charge is not an oxidation state: in a salt it's usually smaller, and in an alloy it also counts how the atoms share the space.", "Our own script averages the atoms' charges, and gives any maximum of the density on a bond between two like atoms of a non-metal or metalloid to those atoms.", "Electrons between the atoms, as in an electride, count as an atom's unless the density has a maximum there."], "structure": {"cell": {"a": 7.111, "c": 4.818}, "sites": [["V", "2c", "1/3", "2/3", 0], ["V", "2d", "1/3", "2/3", 0.5], ["V", "6k", 0.2439, 0, 0.2536], ["Si", "6k", 0.3984, 0, 0.747], ["B", "1a", 0, 0, 0]], "relaxed_in": "r²SCAN", "starting_structure": "a calculated one from the Materials Project"}, "values": {"mean_charges_e": {"V": 0.9, "Si": -1.26, "B": -1.47}, "charges_of_unlike_sites_e": {"V1": 0.79, "V2": 0.77, "V3": 0.98}, "mean_basin_volumes_Å3": {"V": 10.1, "Si": 16.5, "B": 11.4}}, "ground_state": {"method": "r²SCAN", "program": "our DFT code", "energy_above_hull_meV_per_atom": 0, "magnetic_order": "none"}, "run_times": {"this_property": ["Our DFT code, r²SCAN single point with Bader charges (17 atoms, 490 k-points): 16 s on 16 vCPUs (AMD EPYC)."]}}